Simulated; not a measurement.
{"material": "amorphous Sn₀.₆Sc₀.₄O₁.₈ on 4H-SiC", "family": "amorphous insulators on GaN and silicon carbide", "design": {"channel": "4H-SiC", "host": "Sn", "guest": "Sc", "share": 0.4, "nitrogen": 0}, "what": "one cell of amorphous Sn₀.₆Sc₀.₄O₁.₈", "formula": "Sc16Sn24O72", "method": "Quenched from the melt with the learned potential PET-MAD, which also gave the vibrations, and relaxed with its cell in r²SCAN (our DFT code). The gap with vibrations is from one snapshot, so its difference from the gap at rest is noisy. A gap is at Γ. It passes over one filled level for every 20 anions, and up to as many empty ones that are spread over fewer than ten atoms. The optical permittivity is from r²SCAN in VASP.", "check_against_measurements": {"summary": "Barriers for holes were compared with 18 photoemission values from three groups, mostly of simple oxides on GaN. A change of insulator within one group's values was 0.63 eV off, against 1.03 eV for predicting no change, but among the metal oxides alone it was hardly better than predicting no change. Barriers for electrons failed the same check (1.6 eV off, no better than no change), and oxynitrides, the interface's own dipole and the other properties are unchecked.", "properties": {"barrier for holes": {"bar": "missed, with an error in a change of 0.63 eV, where 0.5 was allowed and predicting no change gives 1.03", "least_change_taken_as_resolved": "0.65 eV"}}, "failed": {"barrier for electrons": "an error in a change of 1.63 eV, against a bar of 0.50 and 1.60 for predicting no change"}}, "known_limit": "Against 12 measured cases on GaN and SiC, ten of this method's conduction edges were within about 0.8 eV, as often high as low. MgO's was about 3 eV too low, and that of an oxide of Al and Ti 1.5 eV too high. So a change in the barrier for electrons between insulators was no better than predicting none.", "caveats": ["By our own rule, a cell is partly crystallised if its cations' strongest Bragg peak is over half a perfect crystal's. Glassy ones have 0.15 to 0.4 of it, and some lie between.", "The hybrid's gaps of these glasses can miss those of real films by about 2 eV either way. Silica's is 9.9 eV against a measured 8.9 (Afanas'ev and Stesmans, 2000), and MgO's barriers on GaN are 2.3 eV for holes and 0.1 for electrons, against a measured 1.2 and 2.8 (Supardan and colleagues, 2019)."], "quench_ps": 14.1, "partly_crystallised": false, "density_g_cm3": 4.84, "optical_permittivity_zz": 3.638, "gap_ev": {"r2scan": 2.736, "hse06": 3.753, "dielectric_dependent_pbe0": 4.726, "dielectric_dependent_pbe0_with_vibrations": 4.449}, "cations": {"Sc": {"anions_around": 5.938, "median_bond_angstrom": 2.156}, "Sn": {"anions_around": 5.5, "median_bond_angstrom": 2.046}}, "largest_force_left_ev_angstrom": 0.038, "structure_from_learned_potential": {"lattice_angstrom": [[11.784, 0.0, 0.0], [0.0, 11.784, 0.0], [0.0, 0.0, 11.784]], "sites_fractional": [["O", 0.5384, 0.6061, 0.217], ["O", 0.9134, 0.4034, 0.1585], ["O", 0.1119, 0.1286, 0.0932], ["Sn", 0.2563, 0.2429, 0.7069], ["O", 0.1881, 0.7404, 0.9431], ["Sn", 0.3691, 0.6609, 0.2279], ["Sn", 0.0619, 0.2953, 0.1074], ["O", 0.8617, 0.3665, 0.8713], ["Sn", 0.7672, 0.3015, 0.1736], ["O", 0.8614, 0.846, 0.8911], ["O", 0.1629, 0.7712, 0.3994], ["O", 0.5631, 0.4702, 0.4816], ["O", 0.808, 0.6145, 0.8442], ["O", 0.5574, 0.5556, 0.9625], ["O", 0.9563, 0.4902, 0.6969], ["Sn", 0.8856, 0.5683, 0.1853], ["Sc", 0.9572, 0.0231, 0.1199], ["Sn", 0.8809, 0.6406, 0.6923], ["O", 0.2071, 0.702, 0.1714], ["Sn", 0.5854, 0.5868, 0.6049], ["O", 0.4008, 0.7573, 0.3674], ["Sc", 0.3158, 0.9884, 0.5949], ["Sc", 0.2049, 0.5684, 0.0025], ["Sn", 0.4437, 0.4546, 0.8472], ["O", 0.8164, 0.2725, 0.3321], ["O", 0.3419, 0.9471, 0.7498], ["O", 0.1769, 0.1128, 0.6231], ["O", 0.6657, 0.2883, 0.7116], ["Sc", 0.4378, 0.9912, 0.8856], ["O", 0.7949, 0.9733, 0.0592], ["O", 0.6211, 0.0797, 0.6279], ["O", 0.7547, 0.5872, 0.5873], ["Sc", 0.5484, 0.8446, 0.4098], ["O", 0.1069, 0.946, 0.8142], ["O", 0.1459, 0.3708, 0.7083], ["O", 0.8406, 0.109, 0.5415], ["Sn", 0.8135, 0.7153, 0.9855], ["O", 0.9708, 0.0513, 0.9419], ["Sc", 0.6732, 0.9009, 0.6445], ["O", 0.9392, 0.8261, 0.3949], ["O", 0.6257, 0.6913, 0.4361], ["Sc", 0.2028, 0.8075, 0.7882], ["O", 0.4731, 0.3451, 0.9845], ["O", 0.3673, 0.5401, 0.1028], ["O", 0.2565, 0.1702, 0.8565], ["Sn", 0.145, 0.0743, 0.9313], ["Sn", 0.0278, 0.4161, 0.8295], ["Sc", 0.5896, 0.2023, 0.9831], ["Sc", 0.5038, 0.7232, 0.9823], ["O", 0.4942, 0.147, 0.8489], ["O", 0.0067, 0.0953, 0.4074], ["O", 0.0546, 0.2763, 0.9316], ["Sn", 0.5243, 0.4639, 0.1034], ["O", 0.4088, 0.772, 0.8593], ["Sn", 0.0136, 0.1228, 0.586], ["Sn", 0.7098, 0.9538, 0.9108], ["O", 0.1688, 0.599, 0.5603], ["O", 0.4185, 0.6469, 0.6006], ["O", 0.4003, 0.7881, 0.1056], ["O", 0.7702, 0.5624, 0.0539], ["O", 0.6031, 0.7472, 0.6711], ["O", 0.5794, 0.9268, 0.8013], ["O", 0.661, 0.7931, 0.9844], ["O", 0.5809, 0.5018, 0.7578], ["Sn", 0.294, 0.6776, 0.4822], ["Sc", 0.8041, 0.7148, 0.4652], ["O", 0.4683, 0.9076, 0.552], ["O", 0.1047, 0.2882, 0.2709], ["O", 0.9538, 0.6431, 0.5307], ["O", 0.7906, 0.5914, 0.324], ["O", 0.0285, 0.4415, 0.4005], ["Sn", 0.8916, 0.2022, 0.9153], ["O", 0.6309, 0.4078, 0.2292], ["Sc", 0.4445, 0.7973, 0.693], ["O", 0.733, 0.1402, 0.8906], ["Sn", 0.9757, 0.2751, 0.3792], ["O", 0.5767, 0.929, 0.2724], ["O", 0.2497, 0.8124, 0.6086], ["Sn", 0.7645, 0.1524, 0.6877], ["O", 0.0375, 0.7485, 0.7261], ["O", 0.5734, 0.0184, 0.0162], ["O", 0.8317, 0.0177, 0.2596], ["O", 0.0016, 0.948, 0.594], ["Sn", 0.6746, 0.0112, 0.1734], ["O", 0.1574, 0.4352, 0.1147], ["O", 0.7255, 0.891, 0.4714], ["Sc", 0.0661, 0.7709, 0.5385], ["O", 0.0333, 0.6029, 0.2565], ["Sn", 0.8677, 0.983, 0.4213], ["O", 0.2904, 0.5574, 0.3472], ["O", 0.8953, 0.2015, 0.0936], ["O", 0.6903, 0.3474, 0.0201], ["O", 0.0127, 0.2865, 0.5436], ["O", 0.056, 0.5395, 0.9313], ["Sn", 0.6295, 0.5403, 0.347], ["Sc", 0.7241, 0.471, 0.8993], ["Sn", 0.9468, 0.897, 0.7521], ["Sc", 0.1459, 0.4777, 0.2833], ["O", 0.9061, 0.7301, 0.1268], ["Sc", 0.0588, 0.4751, 0.5608], ["O", 0.6477, 0.1774, 0.1538], ["O", 0.0861, 0.9008, 0.1442], ["O", 0.2992, 0.5234, 0.8716], ["O", 0.4047, 0.3362, 0.7275], ["O", 0.2816, 0.9772, 0.9859], ["Sn", 0.2335, 0.8392, 0.0712], ["Sc", 0.0589, 0.7696, 0.264], ["O", 0.8299, 0.7994, 0.6496], ["O", 0.7947, 0.9881, 0.7483], ["Sn", 0.5195, 0.2042, 0.6906], ["O", 0.9282, 0.1775, 0.7407], ["O", 0.3799, 0.1558, 0.6103]]}, "structure_after_r2scan": {"lattice_angstrom": [[11.554, 0.241, -0.108], [0.241, 11.805, -0.099], [-0.108, -0.099, 11.879]], "sites_fractional": [["O", 0.5453, 0.6109, 0.2132], ["O", 0.9158, 0.4021, 0.1571], ["O", 0.1164, 0.124, 0.0909], ["Sn", 0.2548, 0.2374, 0.7156], ["O", 0.1795, 0.7369, 0.9474], ["Sn", 0.373, 0.6608, 0.2261], ["Sn", 0.0651, 0.2909, 0.1094], ["O", 0.8586, 0.3689, 0.8695], ["Sn", 0.7694, 0.3044, 0.1759], ["O", 0.8644, 0.844, 0.891], ["O", 0.1609, 0.7658, 0.4006], ["O", 0.5689, 0.4743, 0.4766], ["O", 0.8044, 0.6184, 0.8418], ["O", 0.55, 0.5645, 0.9607], ["O", 0.9644, 0.4968, 0.7046], ["Sn", 0.8907, 0.5677, 0.1823], ["Sc", 0.9546, 0.0253, 0.1188], ["Sn", 0.8803, 0.6438, 0.6929], ["O", 0.2066, 0.7018, 0.1708], ["Sn", 0.5903, 0.583, 0.6069], ["O", 0.3998, 0.7611, 0.3639], ["Sc", 0.313, 0.9846, 0.598], ["Sc", 0.1998, 0.5655, 0.0132], ["Sn", 0.4353, 0.4636, 0.844], ["O", 0.8253, 0.2772, 0.3316], ["O", 0.3435, 0.9442, 0.7508], ["O", 0.1728, 0.1072, 0.6365], ["O", 0.6648, 0.2919, 0.6942], ["Sc", 0.4255, 0.0185, 0.881], ["O", 0.7915, 0.9785, 0.0565], ["O", 0.6152, 0.0773, 0.6325], ["O", 0.7598, 0.5835, 0.5842], ["Sc", 0.5473, 0.8512, 0.403], ["O", 0.1091, 0.9403, 0.8153], ["O", 0.1421, 0.3659, 0.7194], ["O", 0.834, 0.1072, 0.5411], ["Sn", 0.8197, 0.7167, 0.9843], ["O", 0.9684, 0.0502, 0.9411], ["Sc", 0.6651, 0.9002, 0.6415], ["O", 0.936, 0.8242, 0.3954], ["O", 0.6293, 0.6973, 0.4311], ["Sc", 0.2091, 0.7943, 0.7931], ["O", 0.4709, 0.3547, 0.9766], ["O", 0.3659, 0.5316, 0.1103], ["O", 0.2675, 0.1531, 0.8595], ["Sn", 0.1439, 0.0689, 0.9302], ["Sn", 0.0261, 0.4195, 0.8393], ["Sc", 0.5888, 0.2126, 0.979], ["Sc", 0.5023, 0.7337, 0.9679], ["O", 0.4982, 0.1612, 0.8399], ["O", 0.0069, 0.0906, 0.4114], ["O", 0.0573, 0.2738, 0.9325], ["Sn", 0.5314, 0.4679, 0.0984], ["O", 0.3907, 0.7435, 0.8422], ["Sn", 0.0092, 0.1196, 0.5877], ["Sn", 0.7049, 0.9543, 0.9093], ["O", 0.1796, 0.5975, 0.5622], ["O", 0.4238, 0.6456, 0.5963], ["O", 0.3993, 0.7809, 0.0984], ["O", 0.7724, 0.5685, 0.0511], ["O", 0.6081, 0.743, 0.676], ["O", 0.5664, 0.9219, 0.8075], ["O", 0.6629, 0.7977, 0.9849], ["O", 0.5783, 0.5014, 0.7588], ["Sn", 0.2989, 0.6763, 0.4783], ["Sc", 0.8064, 0.7159, 0.4635], ["O", 0.474, 0.9064, 0.5537], ["O", 0.1106, 0.2772, 0.2711], ["O", 0.9586, 0.6402, 0.5327], ["O", 0.797, 0.5899, 0.3213], ["O", 0.0531, 0.4328, 0.4086], ["Sn", 0.8912, 0.2048, 0.9136], ["O", 0.6316, 0.4096, 0.2321], ["Sc", 0.4449, 0.7958, 0.6926], ["O", 0.731, 0.1492, 0.8865], ["Sn", 0.9867, 0.2729, 0.3835], ["O", 0.5716, 0.9392, 0.2677], ["O", 0.2525, 0.8125, 0.6071], ["Sn", 0.7609, 0.1485, 0.6892], ["O", 0.0403, 0.7445, 0.7268], ["O", 0.5663, 0.0307, 0.0119], ["O", 0.828, 0.0189, 0.2587], ["O", 0.0001, 0.9453, 0.5975], ["Sn", 0.6682, 0.0181, 0.1693], ["O", 0.1639, 0.4248, 0.1188], ["O", 0.7215, 0.8945, 0.4704], ["Sc", 0.0677, 0.7697, 0.5412], ["O", 0.0402, 0.5959, 0.2589], ["Sn", 0.8633, 0.9835, 0.4197], ["O", 0.3018, 0.5574, 0.3455], ["O", 0.8953, 0.2032, 0.0908], ["O", 0.6859, 0.3607, 0.0237], ["O", 0.0103, 0.283, 0.5485], ["O", 0.0405, 0.5381, 0.952], ["Sn", 0.6339, 0.5443, 0.3461], ["Sc", 0.7212, 0.4803, 0.8987], ["Sn", 0.9482, 0.8959, 0.7541], ["Sc", 0.1593, 0.4692, 0.2867], ["O", 0.9116, 0.7287, 0.128], ["Sc", 0.0673, 0.4795, 0.5675], ["O", 0.649, 0.185, 0.1491], ["O", 0.0829, 0.901, 0.149], ["O", 0.2804, 0.517, 0.8751], ["O", 0.3959, 0.343, 0.725], ["O", 0.2817, 0.9683, 0.9854], ["Sn", 0.2291, 0.8373, 0.0716], ["Sc", 0.0572, 0.7654, 0.2635], ["O", 0.83, 0.8009, 0.6455], ["O", 0.7887, 0.9855, 0.7515], ["Sn", 0.5165, 0.2141, 0.6819], ["O", 0.927, 0.1707, 0.7421], ["O", 0.3742, 0.1557, 0.6109]]}, "run_times": ["r²SCAN and HSE06 on the channel's crystal in our DFT code (8 atoms): 8 s on 16 vCPUs (Intel Xeon).", "melt, quench and vibrations of the glass with PET-MAD, 6 runs (112 atoms): 2,767 to 2,899 s each on 4 vCPUs (AMD EPYC).", "r²SCAN relaxation of the glass in our DFT code, 6 runs (112 atoms): 122 to 1,559 s each on 16 vCPUs (AMD EPYC, Intel Xeon).", "levels of the glass in our DFT code, once with HSE06 and twice with dielectric-dependent PBE0, 6 runs (112 atoms): 342 to 696 s each on 16 vCPUs (AMD EPYC, Intel Xeon).", "melt and quench of the insulator on the channel with PET-MAD, 10 runs (278 atoms): 900 to 1,630 s each on 16 vCPUs (AMD EPYC, Intel Xeon).", "r²SCAN relaxation of the stack in our DFT code, 10 runs (374 atoms): 197 to 1,348 s each on 16 vCPUs (Intel Xeon)."]}